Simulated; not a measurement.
{"formula": "BaSm2CuO5", "space_group": "Pnma", "property": "relaxed structure and ground state", "method": {"name": "r²SCAN+rVV10", "program": "our DFT code", "in_general": "The crystal is relaxed with density functional theory in our DFT code, a plane-wave PAW code, using r²SCAN+rVV10, with spin. That is r²SCAN, a meta-GGA functional, with the nonlocal rVV10 term for dispersion forces. DFT starts from a learned potential's guess (PET-MAD or PET-OMat) where that lies near the starting structure, and from the starting structure too where the guess goes far. A few collinear magnetic orders are tried wherever a moment survives, and the relaxation keeps the starting symmetry unless such an order lowers it. All this is at 0 K, for perfectly ordered crystals, without zero-point energy, spin–orbit coupling or a Hubbard U.", "caveats": ["Holding 4f in the core leaves false steps in formation energy. Beyond La's own error against measurement, our sesquioxides in plain r²SCAN are bound too weakly by 0.4 eV for each Pr, 0.25 for Nd and 0.1 for Sm, and too strongly by up to 0.1 for Tb to Er and 0.2 for Tm.", "The steps are smaller in alloys. The energy above competing phases mostly cancels these steps. A frozen 4f shell overstates the lanthanides' contraction. In our r²SCAN tests against measured cells, insulators' volumes were typically 2% too large with Pr or Nd and 1 to 2% too small with Dy to Tm, against 0.5% too large with Y, La or Lu.", "Our PAW files hold the 4f electrons of Sm in the core, as those of a trivalent ion, so its 4f moments and levels are left out unless a method treats that shell by name."]}, "notes": ["Sm is calculated as trivalent, with its 4f electrons held in the core, so their moment and levels are left out. Its PAW file is pslibrary's, regenerated by Quantum ESPRESSO 7.5's atomic code with an added f projector that was set by agreement with VASP.", "Holding 4f in the core leaves false steps in formation energy. Beyond La's own error against measurement, our sesquioxides in plain r²SCAN are bound too weakly by 0.4 eV for each Pr, 0.25 for Nd and 0.1 for Sm, and too strongly by up to 0.1 for Tb to Er and 0.2 for Tm. Gd's and Lu's, with 4f in the valence, are 0.15 and 0.2 too weak on that scale. The steps are smaller in alloys. The energy above competing phases mostly cancels these steps. A frozen 4f shell overstates the lanthanides' contraction. In our r²SCAN tests against measured cells, insulators' volumes were typically 2% too large with Pr or Nd and 1 to 2% too small with Dy to Tm, against 0.5% too large with Y, La or Lu."], "values": {"volume_Å3_per_atom": 14.25, "density_g_per_cm3": 7.53, "band_gap_eV": 1.56, "least_direct_gap_eV": 1.64, "magnetic_order_without_4f_moments": "antiferromagnetic", "net_spin_moment_without_4f_moments_μB_per_formula_unit": 0.0, "largest_atomic_spin_moment_without_4f_moments_μB": 0.63}, "structure": {"cell": {"a": 12.325, "b": 5.739, "c": 7.252}, "sites": [["Ba", "4c", 0.0936, 0.25, 0.0682], ["Sm", "4c", 0.2112, 0.25, 0.6135], ["Sm", "4c", 0.4253, 0.25, 0.8955], ["Cu", "4c", 0.3394, 0.25, 0.2839], ["O", "4c", 0.4015, 0.25, 0.5744], ["O", "8d", 0.0666, 0.5112, 0.6698], ["O", "8d", 0.2274, 0.0082, 0.3498]], "relaxed_in": "r²SCAN+rVV10", "starting_structure": "a measured one from the Crystallography Open Database", "before_relaxation": {"space_group": "Pnma", "cell": {"a": 12.405, "b": 5.744, "c": 7.283}, "sites": [["Ba", "4c", 0.0942, 0.25, 0.0679], ["Sm", "4c", 0.211, 0.25, 0.6146], ["Sm", "4c", 0.4261, 0.25, 0.8946], ["Cu", "4c", 0.3408, 0.25, 0.2868], ["O", "4c", 0.405, 0.25, 0.576], ["O", "8d", 0.063, 0.511, 0.668], ["O", "8d", 0.226, 0.006, 0.351]]}}, "measured": ["Measured at an unlisted temperature: a = 12.405 Å, b = 5.744 Å and c = 7.283 Å (Schiffler and Müller-Buschbaum, Zeitschrift für anorganische und allgemeine Chemie, 1986; COD 2002374). The relaxed volume is 1.1% smaller. In the measured cell, the relaxed fractional coordinates put every atom within 0.05 Å of its measured place."], "notes_on_the_results": {"notes": ["Relaxed BaSm₂CuO₅: space group Pnma, 36 atoms in the primitive cell, 14.25 Å³ per atom, 7.53 g/cm³", "Neighbours: Ba has 11 O at 2.58 to 3.27 Å. Sm1 has 7 O (3 at 2.36, 2 at 2.37 and 2 at 2.39 Å). Sm2 has 7 O (3 at 2.35 and 4 at 2.42 Å) and 1 Cu at 3.01 Å. Cu has 5 O (2 at 1.98, 2 at 2.02 and 1 at 2.24 Å) and 2 Sm at 2.87 and 3.01 Å [CuO₅ square pyramid]. O1 has 1 Cu at 2.24 Å, 2 Sm at 2.35 and 2.36 Å and 3 Ba (1 at 2.58 and 2 at 2.87 Å). O2 and O3 have 1 Cu at 1.98 to 2.02 Å, 3 Sm at 2.35 to 2.42 Å and 2 Ba at 2.97 to 3.27 Å. The shortest Ba–Cu distance is 3.31 Å, Sm–Sm 3.34 Å, Ba–Sm 3.60 Å and Ba–Ba 3.81 Å.", "Formation energy: −2.985 eV per atom, from bcc Ba (space group Im-3m), rhombohedral Sm (space group R-3m), fcc Cu (space group Fm-3m) and O₂ molecules.", "Magnetism: antiferromagnetic, with no net moment. Spins are parallel out to 5.74 Å, and opposed in all of the Cu–Cu pairs at 5.81 Å and in all at 6.18 Å. The spins form (100) layers 2.2 to 4.0 Å apart, two up and two down. The moments within atomic spheres, whose radii are about 0.4 of each atom's shortest bond and so grow with it, are Cu ±0.63, O2 ±0.09, O3 ±0.09 μB. Sm's 4f moment is left out, since its 4f electrons are held in the core.", "This is the lowest state found from 14 collinear starts. On the structure relaxed from parallel spins, rougher runs with fewer k-points give the states these energies in meV per Cu, by the share of Cu–Cu pairs that are opposed: this order (none at 5.12 Å and all at 5.81 Å), −9.9; half at 5.12 Å, half at 5.81 Å and all at 7.25 Å, −9.8; half at 5.12 Å, half at 5.81 Å and none at 7.25 Å, −9.8; all at 5.12 Å and none at 5.81 Å, −8.7; parallel, 0. With the full k-points, and relaxed only where that promised a gain, this state lies 9.8 meV per Cu below parallel spins. This order promised next to none, so its structure is the one to which the parallel start relaxed. The list leaves out further states, from −5.4 up.", "Band gap (r²SCAN+rVV10): 1.56 eV, indirect, from the zone-boundary point k = (0.5, 0, 0) to a point near k = (0.49, 0.38, 0.06). The least direct gap is 1.64 eV, at a point near k = (0.48, 0.36, 0). Here k is in the reciprocal axes of the conventional cell."]}, "run_times": {"this_calculation": ["The learned potential PET-OMat, first guess at the structure, which DFT may not use (36 atoms): 9 s on 4 vCPUs (Intel Xeon).", "Our DFT code, r²SCAN+rVV10 single point, 17 runs (spin-polarised): from 7 s (36 atoms, 12 k-points, light settings) to 64 s (36 atoms, 105 k-points) on 16 vCPUs, summing to 7.2 min.", "Our DFT code, r²SCAN+rVV10 single point, 4 runs (36 atoms, 12 k-points, light settings): from 18 s to 28 s (spin-polarised) on 4 vCPUs (AMD EPYC), summing to 1.7 min.", "Our DFT code, r²SCAN+rVV10 relaxation (36 atoms, 40 k-points, spin-polarised, 6 steps): 77 s on 16 vCPUs (Intel Xeon).", "Our DFT code, r²SCAN+rVV10 single point with band energies, 3 runs (36 atoms, 105 k-points, spin-polarised): from 76 s (bands at 29 k-points) to 3.2 min (bands at 70 k-points) on 16 vCPUs, summing to 6.8 min.", "Together these used 4.2 vCPU-hours."]}}